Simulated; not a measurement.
{"material": "amorphous SiO₂/largely crystalline HfO₂ with an oxide layer of 75% Li and 25% Eu", "family": "dipole layers between amorphous silica and largely crystalline hafnia", "design": {"dopant": "Li", "codopant": "Eu", "share": 25}, "added_cations_1e14_per_cm2": {"Eu": 1.81, "Li": 5.44}, "method": "Learned potentials made this structure. NEP89 quenched the two films, and PET-MAD relaxed them, and then, with every mass set to 25 u, melted the middle of the stack at 5000 K, held it at 3200 K for 4.5 ps, cooled it to 1400 K in 9 ps and then to 100 K, and relaxed it. r²SCAN in VASP at 420 eV (PAW, Γ point, dipole correction) then relaxed it for up to 12 steps, towards 0.12 eV/Å. Atoms tagged 0 stayed where the potentials put them, and those tagged 2 moved as one body. A threshold shift is the vacuum step of a blank, which is the same stack with a layer of HfO₂, less this stack's. The learned potential is poor for open 4f shells, so it melted Y in place of Eu, and only the DFT relaxation tells the two apart. There Eu is trivalent, with its 4f electrons held in the core, so their levels are left out of the gap. Our DFT code has no PAW file of Eu, Gd or Yb with 4f in the core, so VASP calculated these cells. The undoped ones are our DFT code's.", "check_against_measurements": "This method missed its check: for six elements, differences between mean shifts were 0.32 V off, where 0.25 was allowed and predicting no change gives 0.44. That supports a large change's direction, and not its size. The other quantities are unchecked. No measured shift was compared for Eu. No measured shift was compared for Li.", "limits": "There is no silicon channel, gate metal or fixed charge, and the layer was put at the interface by hand. The potentials have no explicit long-range electrostatics. PET-MAD's energies favour large dipoles more than r²SCAN's do, so it probably exaggerates differences between layers. The slab's free faces can set its gap. The melt's height is fixed by an assumed volume for each oxide, which the added thickness mostly repeats.", "note": "This is one small glass. Its step scatters from glass to glass by 0.6 to 1.2 V, depending on the layer, so only the mean of many is a prediction. A state's shares are of its weight inside VASP's PAW spheres, and another division would give other shares.", "zero_of_the_shifts": "The blank only adds HfO₂ to HfO₂, which should shift nothing, yet its vacuum step lies 0.26 ± 0.05 V from that of the stack with no layer, for an unknown cause. So the zero of these shifts is unsure by about that much, and those from the blank were mostly more negative than the measured ones.", "threshold_shift_of_all_cells_V": {"mean": -0.708, "standard_error": 0.075, "cells": 128, "mean_from_the_stack_with_no_layer": -0.443}, "r2SCAN": {"vacuum_step_hafnia_less_silica_eV": -2.03, "slab_gap_eV": 3.184, "highest_filled_state_shares": {"O": 0.97, "Si": 0.02, "Hf": 0.0, "Li": 0.01, "Eu": 0.0}, "lowest_empty_state_shares": {"O": 0.14, "Si": 0.0, "Hf": 0.86, "Li": 0.0, "Eu": 0.0}, "threshold_shift_V": 0.407, "largest_force_left_eV_per_angstrom": 0.112, "dopants": {"Eu": {"effective_coordination_number": 5.23, "oxygen_bond_angstrom": 2.315, "share_of_its_oxygens_on_Si": 1.0, "share_of_its_oxygens_on_Hf": 0.4}, "Li": {"effective_coordination_number": 2.69, "oxygen_bond_angstrom": 1.925, "share_of_its_oxygens_on_Si": 0.72, "share_of_its_oxygens_on_Hf": 0.44}}, "Si_O_Si_bridges": 38, "oxygens_on_one_Si": 20, "O_O_bonds": 0}, "structure_from_the_learned_potentials": {"cell_angstrom": [10.5, 10.5, 28.0], "elements": "O Si O Si O O O Si Si Si Si O O O O O O O Si O O O O O O O O Si Si O O O Si Si Si Si O O O O O Si O Si Si O O Si O O O Si Si Si O O Si O O O O O O O O O O Si Si O O Si O O O O Hf O Hf O Hf O O O O O O O Hf O O O O Hf O Hf Hf Hf Hf Hf O O O O O O O O Hf Hf O O O O O O O O Hf Hf O O Hf O Hf O O Hf O Hf O Hf O O Hf O Hf O Hf Hf O Hf O O Li O Li O Eu Li O O O Li O Li Eu Li", "tags": "11100011011101111000110011011101001011001111000111100000000100000100000112211211111112122112122122112222121111211122211212222222211211212212112211111111111111", "positions_angstrom": [[9.25, 7.323, 13.489], [0.484, 10.255, 13.255], [6.273, 2.84, 9.512], [8.991, 2.382, 6.554], [5.299, 9.043, 7.453], [9.316, 6.219, 5.468], [5.963, 6.832, 12.709], [8.031, 0.369, 11.966], [4.609, 7.704, 8.036], [0.767, 5.725, 10.647], [6.142, 1.216, 14.205], [1.882, 9.975, 10.201], [9.418, 9.768, 7.816], [7.075, 1.367, 12.872], [7.129, 5.344, 9.986], [1.626, 7.182, 10.569], [4.465, 4.948, 9.811], [3.86, 3.095, 8.342], [1.38, 1.75, 6.913], [6.755, 5.609, 5.461], [1.064, 9.927, 14.81], [4.729, 7.754, 9.622], [10.026, 8.776, 5.467], [5.055, 3.831, 6.202], [8.251, 9.502, 18.197], [8.192, 1.18, 10.531], [8.08, 2.36, 7.908], [5.925, 4.251, 10.235], [10.111, 5.962, 13.66], [0.783, 6.198, 14.842], [10.437, 7.407, 7.666], [6.578, 10.337, 14.98], [5.292, 5.45, 6.134], [2.692, 6.386, 6.485], [2.654, 0.86, 9.672], [8.342, 5.941, 9.094], [5.836, 3.847, 11.777], [9.822, 5.695, 9.847], [0.071, 2.704, 6.826], [8.96, 0.892, 5.85], [1.891, 4.701, 9.985], [4.853, 6.544, 13.923], [0.427, 5.539, 12.239], [1.107, 8.737, 10.811], [9.948, 10.167, 6.318], [8.339, 5.241, 7.653], [8.464, 3.611, 5.635], [7.347, 1.663, 9.187], [9.437, 0.14, 12.861], [0.953, 8.916, 12.429], [1.467, 0.99, 12.951], [4.161, 2.634, 6.819], [5.199, 0.071, 7.968], [8.218, 5.172, 6.034], [0.951, 0.298, 6.315], [2.693, 2.35, 6.148], [10.4, 7.28, 6.035], [2.547, 5.174, 7.578], [3.906, 0.121, 8.947], [10.14, 8.728, 10.127], [8.208, 7.57, 8.935], [5.4, 6.366, 7.501], [3.919, 6.022, 5.451], [6.625, 0.3, 8.676], [1.715, 1.569, 8.477], [3.1, 1.851, 10.793], [4.995, 1.237, 6.842], [9.597, 8.398, 8.666], [3.162, 4.442, 8.906], [3.12, 7.67, 7.379], [1.366, 6.71, 5.633], [8.77, 8.12, 17.457], [5.333, 6.276, 18.843], [1.753, 9.81, 22.545], [1.754, 6.312, 22.549], [8.965, 4.807, 13.98], [3.822, 4.61, 18.41], [1.751, 2.81, 22.545], [2.636, 1.113, 14.525], [7.72, 8.24, 16.194], [3.876, 1.017, 18.414], [6.208, 6.408, 15.049], [5.146, 1.078, 16.839], [2.788, 6.354, 18.585], [3.759, 7.636, 14.142], [4.158, 4.562, 20.536], [8.233, 6.68, 18.076], [9.408, 4.568, 20.534], [2.904, 8.061, 22.121], [5.183, 4.616, 16.897], [1.938, 2.839, 15.038], [9.411, 8.06, 20.536], [2.54, 0.853, 16.611], [2.9, 1.06, 22.118], [6.679, 1.063, 20.732], [1.308, 2.836, 16.968], [0.318, 9.81, 21.016], [5.569, 6.312, 21.02], [3.843, 8.061, 18.418], [6.489, 9.936, 17.077], [9.405, 1.067, 20.533], [1.433, 4.562, 20.731], [9.444, 9.814, 22.484], [9.442, 2.814, 22.485], [5.329, 8.14, 17.036], [9.446, 6.312, 22.491], [7.733, 4.317, 17.189], [10.304, 8.101, 16.982], [1.243, 6.314, 16.984], [9.32, 4.728, 18.45], [6.683, 4.563, 20.73], [2.457, 4.674, 16.803], [10.429, 4.407, 16.787], [4.446, 4.981, 13.912], [4.154, 1.062, 20.535], [7.005, 6.312, 22.548], [4.195, 9.813, 22.493], [2.786, 9.799, 18.56], [6.296, 2.843, 17.061], [8.15, 1.062, 22.117], [5.363, 9.937, 18.85], [4.195, 6.309, 22.489], [8.154, 8.061, 22.119], [1.438, 8.061, 20.729], [2.901, 4.56, 22.119], [7.002, 2.814, 22.546], [6.685, 8.06, 20.731], [5.565, 2.813, 21.019], [7.004, 9.81, 22.546], [9.356, 0.923, 18.45], [2.707, 2.759, 18.463], [5.566, 9.811, 21.02], [5.282, 2.818, 18.852], [7.607, 1.354, 17.534], [0.315, 2.812, 21.016], [6.512, 2.645, 14.99], [8.152, 4.562, 22.119], [1.429, 1.061, 20.729], [1.238, 9.761, 17.091], [0.317, 6.313, 21.02], [10.25, 2.837, 18.828], [6.406, 6.332, 17.067], [4.16, 8.067, 20.538], [4.192, 2.811, 22.488], [4.385, 2.38, 11.878], [2.353, 8.047, 16.78], [9.093, 4.004, 15.589], [0.013, 1.145, 16.833], [6.704, 4.527, 13.556], [3.775, 6.712, 10.692], [4.542, 1.287, 13.844], [0.238, 10.008, 18.849], [0.228, 6.078, 18.774], [6.265, 8.284, 10.611], [7.317, 9.432, 11.913], [2.828, 4.561, 14.793], [7.396, 8.222, 13.824], [1.955, 7.868, 14.276]]}, "structure_after_r2SCAN": {"cell_angstrom": [10.5, 10.5, 28.0], "elements": "O Si O Si O O O Si Si Si Si O O O O O O O Si O O O O O O O O Si Si O O O Si Si Si Si O O O O O Si O Si Si O O Si O O O Si Si Si O O Si O O O O O O O O O O Si Si O O Si O O O O Hf O Hf O Hf O O O O O O O Hf O O O O Hf O Hf Hf Hf Hf Hf O O O O O O O O Hf Hf O O O O O O O O Hf Hf O O Hf O Hf O O Hf O Hf O Hf O O Hf O Hf O Hf Hf O Hf O O Li O Li O Eu Li O O O Li O Li Eu Li", "tags": "11100011011101111000110011011101001011001111000111100000000100000100000112211211111112122112122122112222121111211122211212222222211211212212112211111111111111", "positions_angstrom": [[9.06, 7.444, 13.178], [0.271, 10.427, 13.094], [6.236, 2.85, 9.471], [8.991, 2.382, 6.554], [5.299, 9.043, 7.453], [9.316, 6.219, 5.468], [5.787, 7.132, 12.424], [7.858, 0.53, 11.827], [4.609, 7.704, 8.036], [0.766, 5.747, 10.612], [5.927, 1.536, 13.976], [1.896, 9.987, 10.205], [9.418, 9.768, 7.816], [6.897, 1.565, 12.669], [7.148, 5.326, 10.007], [1.611, 7.213, 10.601], [4.472, 4.987, 9.747], [3.86, 3.095, 8.342], [1.38, 1.75, 6.913], [6.755, 5.609, 5.461], [0.844, 10.254, 14.647], [4.658, 7.751, 9.617], [10.026, 8.776, 5.467], [5.055, 3.831, 6.202], [7.975, 9.917, 17.899], [8.233, 1.314, 10.451], [8.08, 2.36, 7.908], [5.901, 4.268, 10.17], [9.968, 6.135, 13.477], [0.622, 6.527, 14.629], [10.437, 7.407, 7.666], [6.361, 10.682, 14.785], [5.292, 5.45, 6.134], [2.692, 6.386, 6.485], [2.653, 0.866, 9.662], [8.342, 5.941, 9.094], [5.727, 3.905, 11.712], [9.828, 5.696, 9.817], [0.071, 2.704, 6.826], [8.96, 0.892, 5.85], [1.906, 4.725, 9.992], [4.628, 6.943, 13.628], [0.386, 5.574, 12.193], [1.094, 8.768, 10.802], [9.948, 10.167, 6.318], [8.339, 5.241, 7.653], [8.464, 3.611, 5.635], [7.32, 1.687, 9.139], [9.176, 0.166, 12.809], [0.839, 9.05, 12.4], [1.154, 1.206, 12.697], [4.161, 2.634, 6.819], [5.199, 0.071, 7.968], [8.218, 5.172, 6.034], [0.951, 0.298, 6.315], [2.693, 2.35, 6.148], [10.4, 7.28, 6.035], [2.547, 5.174, 7.578], [3.906, 0.121, 8.947], [10.135, 8.749, 10.118], [8.208, 7.57, 8.935], [5.4, 6.366, 7.501], [3.919, 6.022, 5.451], [6.625, 0.3, 8.676], [1.715, 1.569, 8.477], [3.07, 1.877, 10.781], [4.995, 1.237, 6.842], [9.597, 8.398, 8.666], [3.162, 4.442, 8.906], [3.12, 7.67, 7.379], [1.366, 6.71, 5.633], [8.508, 8.498, 17.235], [5.022, 6.681, 18.52], [1.401, 10.231, 22.192], [1.402, 6.733, 22.196], [8.84, 4.991, 13.834], [3.535, 5.001, 18.066], [1.399, 3.231, 22.192], [2.381, 1.482, 14.204], [7.45, 8.563, 15.975], [3.572, 1.427, 18.071], [5.936, 6.795, 14.791], [4.874, 1.476, 16.538], [2.508, 6.749, 18.254], [3.624, 8.125, 13.821], [3.806, 4.984, 20.183], [7.95, 7.052, 17.831], [9.056, 4.989, 20.181], [2.552, 8.482, 21.768], [4.918, 5.009, 16.585], [1.682, 3.209, 14.675], [9.059, 8.481, 20.183], [2.268, 1.269, 16.288], [2.548, 1.482, 21.765], [6.327, 1.484, 20.379], [1.066, 3.241, 16.6], [-0.034, 10.231, 20.663], [5.217, 6.733, 20.667], [3.544, 8.467, 18.078], [6.214, 10.325, 16.816], [9.052, 1.488, 20.18], [1.081, 4.984, 20.378], [9.092, 10.235, 22.131], [9.09, 3.236, 22.132], [5.066, 8.535, 16.754], [9.094, 6.733, 22.138], [7.449, 4.698, 16.883], [10.031, 8.486, 16.718], [0.987, 6.701, 16.717], [9.04, 5.12, 18.109], [6.331, 4.984, 20.377], [2.189, 5.059, 16.486], [10.164, 4.779, 16.488], [4.13, 5.418, 13.575], [3.802, 1.483, 20.182], [6.653, 6.733, 22.195], [3.843, 10.234, 22.14], [2.492, 10.206, 18.226], [6.004, 3.233, 16.762], [7.798, 1.484, 21.764], [5.034, 10.345, 18.532], [3.843, 6.731, 22.136], [7.802, 8.482, 21.766], [1.086, 8.482, 20.376], [2.548, 4.981, 21.766], [6.65, 3.235, 22.193], [6.333, 8.482, 20.378], [5.213, 3.234, 20.666], [6.652, 10.232, 22.193], [9.08, 1.36, 18.103], [2.415, 3.158, 18.125], [5.214, 10.232, 20.667], [4.961, 3.228, 18.526], [7.308, 1.767, 17.27], [-0.037, 3.234, 20.663], [6.303, 2.979, 14.724], [7.8, 4.984, 21.766], [1.077, 1.482, 20.376], [0.968, 10.158, 16.79], [-0.035, 6.734, 20.667], [9.956, 3.24, 18.524], [6.139, 6.728, 16.794], [3.808, 8.489, 20.185], [3.84, 3.233, 22.135], [4.391, 2.47, 11.756], [2.083, 8.44, 16.473], [8.813, 4.102, 15.384], [-0.272, 1.586, 16.49], [6.564, 4.919, 13.358], [3.824, 6.662, 10.75], [4.325, 1.596, 13.627], [-0.068, 10.438, 18.516], [-0.072, 6.477, 18.464], [6.018, 8.312, 10.728], [7.074, 9.648, 11.688], [2.425, 5.017, 14.339], [7.273, 8.528, 13.618], [1.808, 8.209, 14.08]]}, "run_times": ["melt and quench of 2 cells with the learned potential PET-MAD, 64 runs (158 atoms): 2,385 to 8,023 s each on 4 vCPUs (AMD EPYC, Intel Xeon).", "r²SCAN relaxation in VASP, 128 runs (158 atoms): 841 to 3,343 s each on 16 vCPUs (AMD EPYC, Intel Xeon).", "HSE06 single point in VASP, 4 runs (158 atoms): 1,158 to 1,667 s each on 16 vCPUs (AMD EPYC, Intel Xeon)."]}